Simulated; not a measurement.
{"formula": "Na5PuO6", "space_group": "C2/m", "property": "lattice thermal conductivity", "of": {"temperature_K": 600}, "method": {"name": "the phonons' Boltzmann equation with three-phonon, four-phonon and isotope scattering but none by spins, and wave-like tunnelling between branches, on forces from r²SCAN", "program": "The DFT code, phono3py 4.13 and FourPhonon 1.3, with our own scripts for the force constants", "known_error": "In our tests near 300 K, some in PBEsol, crystals that were too anharmonic for this method or had imaginary modes came out at 0.3 to 4 times the measured value."}, "notes": ["The crystal is taken as perfectly ordered, and any mixing of its elements on one kind of site, as in a solid solution, would usually lower the conductivity, and greatly if their masses differ widely.", "The forces are those of the ferromagnetic state that was calculated, at 0 K. Heat that the spins carry is left out, and so is their scattering of phonons. That scattering would lower the lattice's part, above all where the spins are disordered. In our test at 300 K, MnF₂, MnO and MnTe, and NiO and Fe₂O₃ with a U, came out at 0.7 to 1.4 times their measured conductivities, but Cr₂O₃ at 3.4 times.", "An element's sites are numbered in the order in which the structure lists them.", "Pu is taken as one isotope, and the defects that radioactive decay leaves in a real crystal, which lower its conductivity, are left out.", "Wavevectors q are in the reciprocal axes of the conventional cell. After ≡ comes the shortest equivalent one.", "The vibrations are calculated without spin–orbit coupling, which can shift them with such heavy atoms.", "We haven't tested the vibrations of any compound of Np, Pu, Am or Cm against measurement.", "The remaining notes are on the crystal's structure and ground state.", "A partly filled 5f shell has several states in r²SCAN, and a calculation can end in one that is up to 0.1 eV per atom above the lowest, with another gap and another ranking of the magnetic orders.", "r²SCAN puts the filled 5f levels of plutonium too high and the empty ones too low, so the real gap may be much wider than r²SCAN's, as it was by 1.5 to 2 eV in our tests of three dioxides.", "With spin–orbit coupling a gap in r²SCAN is usually too narrow, so it needn't be nearer the real one than the gap without.", "r²SCAN can choose the wrong magnetic order, or give one to a crystal that really has none."], "caution": "Some of these results are doubtful; see the notes after them.", "values": {"conductivity_W_per_m_K": null}, "structure": {"cell": {"a": 5.769, "b": 9.918, "c": 5.698, "beta": 110.42}, "sites": [["Na", "2a", 0, 0, 0], ["Na", "4g", 0, 0.3249, 0], ["Na", "4h", 0, 0.1669, 0.5], ["Pu", "2d", 0, 0.5, 0.5], ["O", "4i", 0.2898, 0, 0.7108], ["O", "8j", 0.218, 0.3556, 0.7234]], "relaxed_in": "r²SCAN", "starting_structure": "a calculated one from the Open Quantum Materials Database"}, "ground_state": {"method": "r²SCAN", "program": "dft", "energy_above_hull_meV_per_atom": 0, "magnetic_order": "ferromagnetic", "kind_of_order_is_decided_in_this_method": false}, "notes_on_the_results": {"notes": ["The conductivity isn't settled, since at 600 K the calculated widths of its phonons are on average 10.5% of their frequencies, and we trust this perturbation theory only up to 8%. Without four-phonon scattering, whose calculated rates are unsure once they are so high, the mean width would be 4.6%. The fitted force constants give no imaginary phonon.", "The solution itself came to 1.57 W/(m K), as a mean over directions. That and the figures below may be far off, and count as no values. In our tests, crystals that were too anharmonic mostly came out at 0.4 to 0.9 times their measured conductivities, but CuI at 4 times. The force constants were fitted to the forces in 118 randomly displaced supercells, with Born charges found by perturbation theory with PBEsol+U, on the crystal as relaxed in that, with a U of 4 eV on Pu.", "By direction, the solution came to 1.66 W/(m K) along a, 1.44 along b and 1.54 along c, and its principal values are 1.44, 1.51 and 1.77. The lowest lies along b.", "The heat capacity is 3.09 MJ/(m³ K). In displacements as large as classical thermal motion's, the cubic forces are 24% of the harmonic ones. The strongest bonds set that figure, which says little of a loosely held atom. Over all the modes, most of which carry little heat, the phonons' widths are on average 10.5% of their frequencies, and would be 4.6% without four-phonon scattering. Four-phonon collisions make 23% of the scattering of those that carry the heat.", "Half of the heat is carried by phonons below 72 cm⁻¹, and nine tenths below 533, in a spectrum that reaches 666. Half is carried by free paths of over 4.1 nm, in modes that hold 1.1% of the heat capacity. Half is carried by phonons that are faster than 2.9 km/s, and half by those that live longer than 1.8 ps. These medians follow whichever modes still carry the heat, so more scattering can raise them.", "By frequency, in steps of 100 cm⁻¹ from zero, the shares of the heat are 62, 6, 5, 2, 13 and 10%, with 2% above 600. By branch, counted from the lowest at each wavevector, the first 6 carry 9, 27, 23, 5, 1 and 1%, and the other 30 together 35%.", "These are the 8 modes with the largest shares of the heat on this mesh of 810 wavevectors, each with its number of equivalent wavevectors, its frequency, speed and lifetime, and their joint share: branch 2 at q = (0, 1/5, 1/9), ×4, 31 cm⁻¹, 3.1 km/s, 24 ps, 4.2%; branch 3 at q = (0, 0, 1/9), ×2, 34 cm⁻¹, 4.8 km/s, 13 ps, 3.1%; branch 2 at q = (1/9, 0, −1/9), ×2, 23 cm⁻¹, 2.9 km/s, 34 ps, 3.1%; branch 2 at q = (1/9, 1/5, 0), ×4, 29 cm⁻¹, 3.0 km/s, 18 ps, 3.1%; branch 3 at q = (1/9, 0, 0), ×2, 34 cm⁻¹, 4.9 km/s, 12 ps, 3.1%; branch 3 at q = (0, 1/5, 0), ×2, 33 cm⁻¹, 4.8 km/s, 12 ps, 3.0%; branch 2 at q = (0, 1/5, 0), ×2, 20 cm⁻¹, 2.9 km/s, 30 ps, 2.8%; branch 1 at q = (1/9, 0, −1/9), ×2, 23 cm⁻¹, 2.9 km/s, 25 ps, 2.2%. The modes nearest Γ also stand for the longer waves that the mesh misses, so their shares, and those of the lowest frequencies, depend on the mesh. The four-phonon rates are sampled at random, so the lifetime and share of a mode that is scattered mostly that way can be far off.", "It would be 47% higher without four-phonon scattering, the same with one isotope of each element, and 1% lower by relaxation times, which treat every collision as resisting the flow. Tunnelling between modes gives 27% of it, or 0.42 W/(m K), which is left out of the shares of the heat above. Our own correction for the longest sound waves, which phono3py's mesh samples poorly, gives 9% of the conductivity. In grains of 100 nm, whose walls scatter every phonon, it is 1.39 W/(m K), or 89% as much. That includes 0.42 W/(m K) of tunnelling, which was calculated again with the walls' scattering added to the modes' widths. Of the heat in those grains, tunnelling aside, half is carried below 88 cm⁻¹ and nine tenths below 539, and the lowest three branches carry 51%. With tunnelling, the conductivity within such a grain is 1.45 W/(m K) along a, 1.26 along b and 1.36 along c. Tunnelling isn't calculated again for the mean values without four-phonon scattering and with one isotope of each element, but is held at 0.42 W/(m K).", "By the fitted force constants, the lowest optical mode at Γ is 60 cm⁻¹, with 90% of its kinetic energy on Na (83% on Na1); and the lowest mode of the waves that double the cell, at the zone-boundary point q = (1, 0, 0) ≡ (0, 1, 0), is 57 cm⁻¹, with 59% of its kinetic energy on Na (50% on Na1) and 31% on Pu. A mode can be low because its atoms are heavy, so these shares needn't show which atom is held most loosely.", "At 600 K its phonons are strongly damped. Heat then also shifts their frequencies, which is left out, and can change the value by a third or more.", "A separate calculation of its harmonic spectrum, by frozen waves, found no imaginary mode at its own wavevectors.", "The remaining notes are on the crystal's structure and ground state.", "The ground state's moments on plutonium are the spins alone, without the orbital moments that spin–orbit coupling brings. The real moments on plutonium, and their order, may be quite different, or they may vanish.", "The magnetic order is undecided, since the lowest states are too close to rank with confidence.", "The gap depends on the order: in r²SCAN and on the same k-points, another state, with opposed spins and no net moment, has a gap that is 0.07 eV wider."]}, "run_times": {"this_property": ["Drawing of randomly displaced supercells: 2 s on 4 vCPUs (AMD EPYC).", "r²SCAN single point, 110 runs (spin-polarised): from 26 s (36 atoms, 12 k-points) to 1.8 min (60 atoms, 2×2×2 k-mesh) on 16 vCPUs, summing to 1.8 h.", "r²SCAN single point, 12 runs (36 atoms, spin-polarised): from 72 s to 1.9 min (both of those: 2×2×2 k-mesh) on 4 vCPUs (AMD EPYC), summing to 17 min.", "PBEsol+U single point, 4 runs (12 atoms, spin-polarised): from 6 s (36 k-points, light settings) to 16 s (4×4×4 k-mesh) on 4 vCPUs (AMD EPYC), summing to 44 s.", "PBEsol+U single point (12 atoms, 294 k-points, spin-polarised): 16 s on 16 vCPUs (AMD EPYC).", "PBEsol+U search for the lowest filling of the orbitals, 2 runs (12 atoms, 3×3×3 k-mesh, spin-polarised, light settings): 4 to 63 s each on 4 vCPUs (AMD EPYC).", "PBEsol+U relaxation (12 atoms, 4×4×4 k-mesh, spin-polarised, 5 steps): 25 s on 16 vCPUs (AMD EPYC).", "PBEsol+U single point with band energies, 2 runs (12 atoms, 294 k-points, spin-polarised): 16 s (bands at 30 k-points) and 20 s (bands at 148 k-points) on 16 vCPUs (AMD EPYC).", "PBEsol+U DFPT permittivity and Born charges with their ground state (12 atoms, 96 k-points, 192-point k-mesh for the field's response in a reduced basis, 576-point k-mesh for the sum of the electric susceptibility, spin-polarised): 2.9 min on 16 vCPUs (AMD EPYC).", "phono3py and FourPhonon, phonon Boltzmann transport with three-phonon scattering and randomly sampled four-phonon processes, after a fit of force constants to given forces (12 atoms, 810 three-phonon q-points): 12 min on 16 vCPUs (AMD EPYC).", "Together these used 34 vCPU-hours."]}}